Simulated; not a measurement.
{"formula": "KPuO2(AsO4)", "space_group": "P-1", "property": "magnetic ordering temperature, exchange couplings and magnons", "method": {"name": "r²SCAN fit to collinear orders' energies, with a classical Monte Carlo", "program": "The DFT code and UppASD 6.0.2", "known_error": "Our tests had too few crystals with such spins to give its error."}, "notes": ["These values belong to the calculated collinear order, which may well not be the real one, and another order would have others.", "The couplings are from the energies of collinear orders, with the relaxed crystal held. 19 runs were made, in cells of up to 36 atoms. The k-meshes have 16 to 32 points.", "The Curie–Weiss temperature is much rougher than an ordering temperature, and can have the wrong sign where couplings compete.", "With the same couplings, quantum spins S would have mean-field and Curie–Weiss temperatures (S + 1)/S times as large as these classical ones.", "An element's sites are numbered as they come in the structure.", "The remaining notes are on the crystal's structure and ground state.", "A partly filled 5f shell has several states in r²SCAN, and a calculation can end in one that is up to 0.1 eV per atom above the lowest, with another gap and another ranking of the magnetic orders.", "r²SCAN puts the filled 5f levels of plutonium too high and the empty ones too low, so the real gap may be much wider than r²SCAN's, as it was by 1.5 to 2 eV in our tests of three dioxides.", "With spin–orbit coupling a gap in r²SCAN is usually too narrow, so it needn't be nearer the real one than the gap without.", "r²SCAN can choose the wrong magnetic order, or give one to a crystal that really has none."], "caution": "Some of these results are doubtful; see the notes after them.", "values": {"curie_temperature_K": null}, "structure": {"cell": {"a": 5.701, "b": 5.936, "c": 9.889, "alpha": 94.17, "beta": 97.6, "gamma": 104.02}, "sites": [["K", "2i", 0.1001, 0.4792, 0.7807], ["Pu", "1a", 0, 0, 0], ["Pu", "1h", 0.5, 0.5, 0.5], ["As", "2i", 0.4637, 0.0267, 0.7445], ["O", "2i", 0.1603, 0.297, 0.041], ["O", "2i", 0.1924, 0.4105, 0.423], ["O", "2i", 0.247, 0.8936, 0.1694], ["O", "2i", 0.262, 0.9512, 0.8548], ["O", "2i", 0.4071, 0.2542, 0.666], ["O", "2i", 0.414, 0.7852, 0.6334]], "relaxed_in": "r²SCAN", "starting_structure": "a guess, made by putting other elements into another crystal's structure, and relaxing or resizing it with learned potentials"}, "ground_state": {"method": "r²SCAN", "program": "dft", "energy_above_hull_meV_per_atom": 0, "magnetic_order": "ferromagnetic", "kind_of_order_is_decided_in_this_method": false}, "notes_on_the_results": {"notes": ["Because of the f moments of Pu, none of the figures below is given as a value.", "They are fitted to E = −Σ J e·e over pairs of unit vectors, so a positive J favours parallel spins. There are 10 couplings, out to 7.2 Å, which take in those of longer bonds. Of the couplings, 1 is too small to tell from none, and taken as none. The fit misses the energies by 0.00 meV per spin, where those energies span 0.59 meV per spin. The spins are Pu1 2.0 and Pu2 2.0 μB, by the orders' net moments. Spin–orbit coupling is left out, and the functional describes the f moments of Pu badly, so what follows may be far from the truth. One of the orders lies 0.30 meV per spin below the calculated order.", "The chief couplings in meV, each with the first atom's number of such neighbours: Pu1–Pu2 −0.15 (2 at 5.61 Å), +0.10 (2 at 6.57 Å), +0.07 (2 at 6.62 Å), +0.05 (2 at 6.86 Å); Pu1–Pu1 +0.05 (2 at 5.70 Å), −0.01 (2 at 5.94 Å), 0.00 (2 at 7.16 Å); Pu2–Pu2 −0.05 (2 at 5.70 Å), −0.08 (2 at 5.94 Å).", "All of one atom's couplings add up to: Pu1 +0.21, Pu2 −0.13 meV.", "Cooled in UppASD, the model ends in another collinear order, 0.30 meV per spin below this order. That gain is 93.8% of the cooled state's energy. In that state the Pu1–Pu2 pairs at 5.61 Å that are parallel in this order have a mean cosine of −1.00, and the Pu1–Pu2 pairs at 6.86 Å that are parallel in this order have a mean cosine of −1.00.", "In a classical Monte Carlo (UppASD) the cooled state orders at 1.6 K, against 2.5 K in mean field. That state isn't the collinear order that was calculated. In one direction the order has next to no stiffness, so the Monte Carlo's figure depends much on the shape of the sample that was simulated, and isn't given as a value. The Curie–Weiss temperature is +0.15 K for these classical spins.", "The remaining notes are on the crystal's structure and ground state.", "The ground state's moments on plutonium are the spins alone, without the orbital moments that spin–orbit coupling brings. The real moments on plutonium, and their order, may be quite different, or they may vanish.", "The magnetic order is undecided, since the lowest states are too close to rank with confidence.", "The gap depends on the order: in r²SCAN and on the same k-points, another state, with opposed spins and no net moment, has a gap that is 0.11 eV wider."]}, "run_times": {"this_property": ["r²SCAN single point, 19 runs (spin-polarised): from 28 s (36 atoms, 18 k-points) to 3.9 min (36 atoms, 16 k-points) on 16 vCPUs, summing to 24 min.", "UppASD, classical Heisenberg Monte Carlo temperature scan with the model's ground state (2 spins and 13 couplings per cell, supercells of some thousands of spins): 25 s on 16 vCPUs (AMD EPYC).", "Together these used 6.6 vCPU-hours."]}}